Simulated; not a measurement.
{"formula": "Ti2AlN", "space_group": "P6_3/mmc", "property": "the bulk modulus, at the volume where the RPA's energy is least", "method": {"name": "the RPA on the bulk modulus, starting from the crystal as relaxed in r²SCAN", "program": "VASP 6.6.1; our DFT code", "by_quantity": ["bulk modulus: RPA"], "in_general": "Exact exchange plus correlation in the random-phase approximation (RPA), on r²SCAN's orbitals, at five volumes, without vibrations. The ground state's own method gives the curve's shape. Against measurements listed by Goldzak et al. (2022) and Levämäki et al. (2014), it missed on average by 2% for seven simple insulators, 4% for ten nonmagnetic transition metals and 7% for five soft metals. r²SCAN missed by 3, 8 and 6%. VASP gives the exchange and correlation energies, or our DFT code for a soft metal, and in a check the other repeats them. Our own scripts choose the cells, combine and extrapolate the runs, and fit the curve.", "caveats": ["The correlation of the outer core of aluminium is left out. In our earlier tests, on PBE's orbitals, that left the volume too large by 0.7% in AlP, 1.1% in AlN and 2.5% in AlAs, and the error allows for it.", "The error is judged from the energies' scatter and their changes with the settings, and from the error of the volume, on which a modulus depends steeply. It leaves out the RPA's own error."]}, "notes": ["VASP calculated the energy by the RPA, with exact exchange, on r²SCAN's orbitals, at 10.70, 11.82, 13.06, 14.44 and 15.96 Å³ per atom. The cell's shape changes as it does under a slight pressure in r²SCAN. At each volume, r²SCAN relaxed the atoms.", "The correlation of the outer core of aluminium is left out. In our earlier tests, on PBE's orbitals, that left the volume too large by 0.7% in AlP, 1.1% in AlN and 2.5% in AlAs, and the error allows for it.", "The error is judged from the energies' scatter and their changes with the settings, and from the error of the volume, on which a modulus depends steeply. It leaves out the RPA's own error. The calculations went as far as 50 k-points."], "values": {"bulk_modulus_by_the_RPA_in_GPa": 160}, "structure": {"cell": {"a": 2.976, "c": 13.622}, "sites": [["Ti", "4f", "1/3", "2/3", 0.5856], ["Al", "2c", "1/3", "2/3", 0.25], ["N", "2a", 0, 0, 0]], "relaxed_in": "r²SCAN", "starting_structure": "a calculated one from the Materials Project"}, "notes_on_the_results": {"notes": ["Bulk modulus by the RPA: 160 ± 14 GPa, at zero pressure and without vibrations. That is at 13.18 Å³ per atom, where its energy is least.", "From the same cells r²SCAN gives 167 GPa, at its own 13.06 Å³ per atom. The two methods' own moduli differ by no more than the error, so this doesn't settle which is the larger.", "At those volumes the RPA's energy lies 334, 82, 0, 48 and 203 meV per atom above the lowest of them, and r²SCAN's figures are 316, 74, 0, 63 and 232.", "r²SCAN's curve is scaled and tilted to fit the RPA's energies, which scatter about it by 1.4 meV per atom. The symmetry is kept, so nothing here tests whether the crystal is stable."], "on_the_method": {"uncertainty_of_the_calculation": {"bulk modulus": "13 GPa"}}}, "run_times": {"this_calculation": ["Our DFT code, r²SCAN relaxation in a fixed cell, 7 runs (8 atoms, 1,156 k-points): from 7 s (3 steps) to 19 s (4 steps) on 16 vCPUs, summing to 72 s."]}}